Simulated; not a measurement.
{"formula": "MgPd9Sb2", "space_group": "P4/mmm", "property": "plasma frequency and Fermi velocity", "method": {"name": "r²SCAN", "program": "The DFT code and BoltzTraP2 26.3.1", "known_error": "In our tests on 28 metals, its plasma frequencies missed the measured ones by 13% in the median and were mostly too high, most of all in the magnets Fe and FeSn, at 1.7 and 2.6 times the measured."}, "notes": ["BoltzTraP2 interpolated the bands from 126 irreducible k-points. The sums over the Fermi surface are at 300 K, without spin–orbit coupling. The plasma frequency is Drude's, unscreened. All electrons are taken to have one mean free path λ, which isn't calculated. Correlations that make electrons heavier are left out."], "values": {"plasma_frequency_eV": 2.3, "rms_fermi_velocity_1e5_m_per_s": 3.89, "resistivity_times_mean_free_path_1e-16_ohm_m2": 40.1, "lowest_plasma_frequency_eV": 2.26, "highest_plasma_frequency_eV": 2.33, "resistivity_times_mean_free_path_along_best_axis_1e-16_ohm_m2": 38.5, "resistivity_times_mean_free_path_along_worst_axis_1e-16_ohm_m2": 43.7}, "structure": {"cell": {"a": 3.995, "c": 11.938}, "sites": [["Mg", "1a", 0, 0, 0], ["Pd", "1c", 0.5, 0.5, 0], ["Pd", "2e", 0, 0.5, 0.5], ["Pd", "2h", 0.5, 0.5, 0.3356], ["Pd", "4i", 0, 0.5, 0.1647], ["Sb", "2g", 0, 0, 0.3239]], "relaxed_in": "r²SCAN", "starting_structure": "a calculated one from the Alexandria database"}, "ground_state": {"method": "r²SCAN", "program": "dft", "energy_above_hull_meV_per_atom": 12, "magnetic_order": "none"}, "notes_on_the_results": {"notes": ["The plasma frequency is 2.33 eV in the ab plane and 2.26 along c, with a root mean square of 2.30. On their own k-mesh, these sums have 0.21 states per eV and atom at the Fermi level.", "The resistivity times λ is 38.5 × 10⁻¹⁶ Ω m² in the ab plane and 43.7 along c, with a harmonic mean of 40.1."]}, "run_times": {"this_property": ["r²SCAN single point with band energies (12 atoms, 256 k-points, bands at 50 k-points): 32 s on 4 vCPUs (Intel Xeon).", "r²SCAN single point with band energies, 2 runs (12 atoms, 256 k-points): 13 s (bands at 126 k-points) and 23 s (bands at 320 k-points) on 16 vCPUs (AMD EPYC).", "BoltzTraP2, band interpolation and Boltzmann transport, 2 runs (12 atoms, 8 bands): 3 s (50 irreducible k-points) and 3 s (126 irreducible k-points) on 4 vCPUs (AMD EPYC).", "Together these used 12 vCPU-minutes."]}}